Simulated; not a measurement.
{"formula": "Sc2I2Br", "space_group": "C2/m", "property": "Bader charges", "method": {"name": "r²SCAN+rVV10, with Bader's analysis of the density", "program": "our DFT code", "known_error": "In our tests on over 100 crystals, our DFT code's and VASP's mean charges of an element differed by 0.01 e in the median, and by about 0.3 e at most, in perchlorates, where our DFT code's match a calculation with all the electrons."}, "notes": ["Sites are numbered by element in the order of the structure's list, and are given only where an element's atoms differ by 0.05 e or more.", "A Bader charge is not an oxidation state: in a salt it's usually smaller, and in an alloy it also counts how the atoms share the space.", "Our own script averages the atoms' charges, and gives any maximum of the density on a bond between two like atoms of a non-metal or metalloid to those atoms.", "The values leave out spin–orbit coupling."], "caution": "The crystal's structure or ground state is in some doubt; see the notes after the results.", "values": {"mean_charges_e": {"Sc": 1.05, "I": -0.67, "Br": -0.75}, "charges_of_unlike_sites_e": {"Sc1": 1.42, "Sc2": 0.68}, "mean_basin_volumes_Å3": {"Sc": 17.0, "I": 46.1, "Br": 34.9}}, "structure": {"cell": {"a": 17.588, "b": 3.798, "c": 10.221, "beta": 109.08}, "sites": [["Sc", "4i", 0.0677, 0, 0.2382], ["Sc", "4i", 0.4212, 0, 0.0287], ["I", "4i", 0.2038, 0, 0.1435], ["I", "4i", 0.3724, 0, 0.543], ["Br", "4i", 0.0839, 0, 0.7733]], "relaxed_in": "r²SCAN+rVV10", "starting_structure": "a calculated one from the Open Quantum Materials Database"}, "ground_state": {"method": "r²SCAN+rVV10", "program": "our DFT code", "energy_above_hull_meV_per_atom": 1, "magnetic_order": "none"}, "notes_on_the_results": {"notes": ["The remaining notes are on the crystal's structure and ground state.", "At its size, the gap in r²SCAN+rVV10 is typically 20 to 40% too narrow, by our tests, and can be under half the real one."]}, "run_times": {"this_property": ["Our DFT code, r²SCAN+rVV10 single point with Bader charges (10 atoms, 120 k-points): 14 s on 16 vCPUs (Intel Xeon)."]}}